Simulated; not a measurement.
{"formula": "RbBaGaF6", "space_group": "P-31c", "property": "relaxed structure and formation energy", "method": {"name": "r²SCAN", "program": "dft", "known_error": "On oxides and halides in our tests, it missed measured formation enthalpies by 0.07 eV per atom and volumes by 1% on average. Its competing phases and elements may have used any of our builds. Put on one zero, their energies agreed within 0.13 meV per atom in nine of ten, but about one magnetic run in fifty ended in another state."}, "notes": ["The hull is built from a list of measured and predicted phases of these elements, in the same method. Most of those were relaxed by a learned potential and then loosely by DFT, which in a few left the potential's cell as it was.", "The formation energy is relative to bcc Rb, bcc Ba, α-Ga and F₂ molecules.", "Our list of phases has no other structure of this formula, so none was compared.", "The gap of a halide in r²SCAN is typically 25 to 35% too narrow, by our tests."], "structure": {"cell": {"a": 6.44, "c": 8.575}, "sites": [["Rb", "2b", 0, 0, 0], ["Ba", "2c", "1/3", "2/3", 0.25], ["Ga", "2d", "2/3", "1/3", 0.25], ["F", "12i", 0.0846, 0.4231, 0.6282]], "relaxed_in": "r²SCAN", "before_relaxation": {"source": "a calculated one from the Alexandria database", "space_group": "P-31c", "cell": {"a": 6.424, "c": 9.561}, "sites": [["Rb", "2b", 0, 0, 0], ["Ba", "2c", "1/3", "2/3", 0.25], ["Ga", "2d", "2/3", "1/3", 0.25], ["F", "12i", 0.0797, 0.4186, 0.638]]}}, "values": {"formation_energy_eV_per_atom": -3.358, "energy_above_hull_meV_per_atom": 69, "cohesive_energy_eV_per_atom": 4.57, "band_gap_eV": 6.72, "gap_is_direct": false, "least_direct_gap_eV": 6.74, "density_g_per_cm3": 4.38, "volume_Å3_per_atom": 17.11, "magnetic_order": "none", "dimensions_of_bonding": 3, "is_polar": false, "nearest_neighbours_Å": {"Ga–F": 1.9, "Ba–F": 2.67, "Rb–F": 2.73}, "neighbours": {"Rb": "6 F at 2.73 Å", "Ba": "6 F at 2.67 Å", "Ga": "6 F at 1.90 Å [GaF₆ octahedron, angles 86 to 93°]", "F": "1 Ga at 1.90 Å, 1 Ba at 2.67 Å and 1 Rb at 2.73 Å"}, "shortest_distances_of_other_pairs_Å": {"Ba–Ga": 3.72}, "lowest_mixture_of_other_formulas": [{"formula": "Rb2GaF5", "space_group": "Pnma", "share_of_atoms": 0.444, "formation_energy_eV_per_atom": -3.056, "structure_is_by_analogy": true}, {"formula": "BaGaF5", "space_group": "P2_12_12_1", "share_of_atoms": 0.389, "formation_energy_eV_per_atom": -3.528, "structure_is_from": "the Materials Project"}, {"formula": "BaF2", "space_group": "Fm-3m", "share_of_atoms": 0.167, "formation_energy_eV_per_atom": -4.183, "structure_is_from": "the Materials Project"}], "energy_above_that_mixture_meV_per_atom": 69}, "notes_on_the_results": {"notes": ["DFT reaches this structure both by itself and after a learned potential has taken the relaxation's first steps. No distortion of lower symmetry was looked for, except any that an order of spins or orbitals brings, so the crystal may be unstable against one.", "Through its 6 F, Ba shares edges with 3 Ga. Through its 6 F, Ga shares edges with 3 Ba. That count leaves out Rb.", "No moments survive from a start with parallel spins.", "The band gap is indirect, from a point near k = (0.65, −0.33, 0.32) to Γ. The least direct gap lies at Γ. Here k is in the reciprocal axes of the conventional cell."]}, "run_times": {"relaxation_and_ground_state": ["The learned potential PET-MAD, first guess at the structure, which DFT may not use (18 atoms): 11 s on 4 vCPUs (AMD EPYC).", "r²SCAN single point, 3 runs (18 atoms): from 18 s (150 k-points) to 19 s (24 k-points, spin-polarised) on 4 vCPUs (Intel Xeon), summing to 56 s.", "r²SCAN relaxation, 2 runs (18 atoms): 12 s (18 k-points, 4 steps) and 21 s (48 k-points, 7 steps) on 4 vCPUs (Intel Xeon).", "r²SCAN relaxation, 2 runs (18 atoms, 48 k-points): 6 s (2 steps) and 10 s (8 steps) on 16 vCPUs (Intel Xeon).", "r²SCAN single point with band energies (18 atoms, 48 k-points, bands at 51 k-points): 11 s on 16 vCPUs (Intel Xeon).", "r²SCAN single point with band energies, 2 runs (18 atoms, 48 k-points): 14 s (bands at 15 k-points) and 14 s (bands at 12 k-points) on 4 vCPUs (Intel Xeon).", "Together these used 16 vCPU-minutes."]}}